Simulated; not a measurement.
{"fragment": "SiClCH3", "formula": "SiCH3Cl", "face": "NbSi₂(10-12)", "about": "Part of a network of reactions for the thermal atomic layer deposition of NbSi2 on itself. The slab was cut from the crystal at rev-vdW-DF2's lattice (a = 4.810, c = 6.607 Å), and is 7.6 Å thick, with its lowest 52% of atoms held and Si outermost. In rev-vdW-DF2 it had the lowest surface energy, by only 1 to 3%, of 24 endings of 6 low-index faces that aren't polar, each in its smallest cell, at chemical potentials midway between those of the film's equilibria with its two neighbouring solids. In rev-vdW-DF2's tests of this slab with Cl, CO and an adatom, a finer k-mesh than the energies' moved an energy of adsorption by up to 0.006 eV (0.5%), a wider cell (where the site was the same) by 0.01 eV (1.0%), and more held layers by 0.03 eV (2.5%), where the percentages are of those energies' mean size.", "method": "Plane-wave PAW DFT. rev-vdW-DF2 made the structures and vibrations, from starts that learned potentials proposed, and r²SCAN+rVV10, optB88-vdW and RPBE are single points on those structures. optB88-vdW is close kin to rev-vdW-DF2, so their agreement shows little, and RPBE has no dispersion, so it binds large fragments too weakly. A star marks what is adsorbed. Each fragment is alone in its cell on a clean face, where a film that grows is crowded and rough. Energies are electronic, with no zero-point energy unless they say so. The slab is Nb27Si60, with its lowest 45 atoms held, in a cell of 1.53 nm² by 25 Å, with a dipole correction. Its k-mesh is 2×2 shifted for structures and 3×3 shifted for energies, which are extrapolated from a Gaussian smearing of 0.2 eV. Each energy had a search for lower electronic states. rev-vdW-DF2's also tested for a magnet, and the other methods have spin only where it found one. Free molecules and solids were relaxed in rev-vdW-DF2 too, in cells and meshes of their own, and each method has one cutoff for them and the slab. Atoms count as bonded within 1.22 times the sum of their covalent radii plus 0.1 Å, and hollows of different stacking aren't told apart. Wavenumbers are with the slab held still, so by the reduced mass the stretch of a bond to one of its atoms is too low, by up to about half where that atom is much the lighter.", "search": "The learned potential PET-MAD relaxed 112 starts, which were made by docking it at random sites. It then tried 64 changes to the lowest. Another learned potential relaxed 144 more starts. DFT relaxed 5 of the proposed structures.", "known_errors": ["Against 9 binding energies of H, O and small molecules on Ru, Rh and Ir, derived from measurements, the mean absolute error was 0.33 eV (29% of the mean size) in rev-vdW-DF2, 0.49 (43%) in r²SCAN+rVV10, 0.33 (29%) in optB88-vdW and 0.29 (25%) in RPBE. In rev-vdW-DF2, all of them were too strong. RPBE's error is mostly that of NH₃ and two alkanes, which it binds too weakly or not at all. In rev-vdW-DF2, 7 differences between them of over 0.2 eV (0.61 on average) were 25% off, and 100% had the right sign. So rev-vdW-DF2 missed our pass mark (0.2 eV and 25%, with differences under 50% off and 85% right in sign). Trends between faces are barely tested. No measured case had a halogen, a precursor or a large ligand, or was on Mo or a compound.", "A random 75 early fragments were searched again, about three times as hard and from another seed. In rev-vdW-DF2 that found a state over 0.1 eV lower (3% of a mean formation energy) in 6 of them, by at most 0.8 eV. The larger ones among them had had about 50 to 65 starts on PET-MAD, where later ones have 112."], "first_starts_that_became_something_else_on_PET-MAD": {"SiCH3* + Cl*": 15}, "formation_energy_eV": {"reaction": "CH4(g) + SiH4(g) + HCl(g) → SiClCH3* + 3 H2(g)", "rev-vdW-DF2": -1.22, "r²SCAN+rVV10": -1.28, "optB88-vdW": -1.21, "RPBE": -0.47, "range": "0.81 eV, 78% of their mean size (0.07 eV without RPBE)", "signs": "agree"}, "in_rev-vdW-DF2": {"bonded": "Si to 1 Nb and 2 Si", "bonds_to_the_slab_Å": {"Si5–Si(s)": [2.35, 2.39], "Si5–Nb(s)": [3.19]}, "own_bonds_Å": {"C1–H2": 1.1, "C1–H3": 1.1, "C1–H4": 1.1, "C1–Si5": 1.88, "Si5–Cl6": 2.12}, "bader_charge_e": -0.04, "bader_charges_e": {"C1": -0.71, "H2": 0.03, "H3": 0.03, "H4": 0.03, "Si5": 1.33, "Cl6": -0.76}, "work_function_eV": {"clean": 4.98, "with_it": 4.76}, "d_band_centre_of_the_bonded_atoms_when_clean_eV": 0.61, "largest_move_of_a_slab_atom_Å": 0.14, "wavenumbers_cm-1": "40 63 87 98 152 160 256 271 446 684 743 774 1217 1391 1394 2940 3023 3035", "poses_and_their_eV_above_it_on_the_structures_mesh": [["Si to 1 Nb and 2 Si", 0.0], ["Si to 1 Nb and 1 Si", 0.04], ["Si to 1 Nb and 1 Si; Cl to 1 Nb", 0.05], ["Si to 1 Nb and 1 Si", 0.07], ["Si to 1 Nb and 1 Si", 0.12]], "structure_Å": "C1 0.00 0.00 2.93; H2 0.24 -0.83 3.61; H3 0.93 0.48 2.59; H4 -0.62 0.74 3.46; Si5 -0.95 -0.66 1.45; Cl6 -2.74 -1.45 2.26; Nb(s) -2.29 -1.81 -1.21; Si(s) -1.35 0.75 -0.38; Si(s) 0.03 -2.30 0.01"}, "run_times": ["a search for a fragment's poses with the learned potential PET-MAD (93 atoms): 882 s on 16 vCPUs (Intel Xeon).", "relaxations with a learned potential, and not DFT (93 atoms): 21 s on one shared H100.", "rev-vdW-DF2 relaxation of a slab, 6 runs (87 to 93 atoms): 33 to 184 s each on 16 vCPUs (AMD EPYC).", "rev-vdW-DF2 single point on a slab, with a search for lower electronic states, 4 runs (87 to 93 atoms): 16 to 175 s each on 16 vCPUs (AMD EPYC).", "r²SCAN+rVV10 single point on a slab, with a search for lower electronic states, 2 runs (87 to 93 atoms): 89 to 140 s each on 16 vCPUs (AMD EPYC).", "optB88-vdW single point on a slab, with a search for lower electronic states, 2 runs (87 to 93 atoms): 43 to 48 s each on 16 vCPUs (AMD EPYC).", "RPBE single point on a slab, with a search for lower electronic states, 2 runs (87 to 93 atoms): 24 to 46 s each on 16 vCPUs (AMD EPYC).", "rev-vdW-DF2 force constants of an adsorbate by finite differences in the DFT code (93 atoms): 574 s on 16 vCPUs (AMD EPYC)."]}